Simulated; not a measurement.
{"formula": "ZrSi", "space_group": "Cmcm", "property": "Raman spectrum", "method": {"name": "harmonic modes at Γ, from force constants by perturbation theory in r²SCAN", "program": "The DFT code, with our own scripts for the modes and their symmetries", "known_error": "In our tests on 8 metals, half of 23 measured Raman lines were met within 2.1%, but three were 13 to 15% off."}, "notes": ["The lines' areas aren't calculated.", "The k-points can move a metal's low modes far: in our tests a denser mesh raised one by half in one metal, and made a large imaginary one real in another."], "caution": "Some of these results are doubtful; see the notes after them.", "structure": {"cell": {"a": 3.768, "b": 9.945, "c": 3.761}, "sites": [["Zr", "4c", 0, 0.1451, 0.25], ["Si", "4c", 0, 0.4221, 0.25]], "relaxed_in": "r²SCAN", "starting_structure": "a measured one from the Crystallography Open Database"}, "values": {"lines_allowed_by_symmetry": 6, "strongest_line_cm-1": null, "strongest_line_percent_of_area": null, "strongest_line_efficiency_1e-9_per_cm_per_sr": null, "total_efficiency_1e-9_per_cm_per_sr": null, "lines": [{"frequency_cm-1": 162, "symmetry": "B1g", "kinetic_energy_and_motion": "Zr 81%, Si 19%"}, {"frequency_cm-1": 163, "symmetry": "B3g", "kinetic_energy_and_motion": "Zr 93%"}, {"frequency_cm-1": 198, "symmetry": "Ag", "kinetic_energy_and_motion": "Zr 95%"}, {"frequency_cm-1": 319, "symmetry": "B1g", "kinetic_energy_and_motion": "Si 81%, Zr 19%"}, {"frequency_cm-1": 369, "symmetry": "Ag", "kinetic_energy_and_motion": "Si 95%; stretches Si–Si"}, {"frequency_cm-1": 401, "symmetry": "B3g", "kinetic_energy_and_motion": "Si 93%; stretches Si–Si"}], "optical_modes_by_where_symmetry_allows_them": {"Raman": "2Ag + 2B1g + 2B3g", "infrared": "B1u + B2u + B3u"}}, "ground_state": {"method": "r²SCAN", "program": "dft", "energy_above_hull_meV_per_atom": 0, "magnetic_order": "none"}, "notes_on_the_results": {"notes": ["In r²SCAN the crystal has no gap, so any laser would be in resonance.", "A separate calculation of its harmonic spectrum, by frozen waves, found no imaginary mode at its own wavevectors."]}, "run_times": {"this_property": ["r²SCAN DFPT Γ-point phonons with their ground state (4 atoms, 2,880 k-points): 86 s on 16 vCPUs (AMD EPYC)."]}}